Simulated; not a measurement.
{"formula": "MnFeSi2", "space_group": "P2_1", "property": "phonon-limited electrical resistivity", "method": {"name": "An attempt at harmonic phonons and their coupling to each spin's electrons by linear response in PBEsol, without spin–orbit coupling, and then at the Boltzmann equation with the spins held as they came out, whose result our own script scales to the converged plasma energies", "program": "dft"}, "notes": ["Magnons and disorder of the spins are left out. They add to the resistivity and mix the two spins' currents, the more so the nearer the ordering temperature is, which isn't calculated here.", "These numbers are for spins that are held in order, which can itself make directions differ. If the real crystal orders only below 300 K, or not at all, then at 300 K its current isn't polarised, and any disordered moments may scatter more than the phonons do.", "It's in PBEsol since we don't run r²SCAN's linear response on magnets.", "The remaining notes are on the crystal's structure and ground state.", "r²SCAN puts the magnetic metals Cr, Fe and Co too low in energy beside many of their compounds, so one that has been made can seem unstable, most of all where that element is among its competing phases.", "r²SCAN can give a metal moments that are too large, or that the real one lacks, and can choose the wrong order."], "caution": "Some of these results are doubtful; see the notes after them.", "structure": {"cell": {"a": 4.485, "b": 4.501, "c": 4.499, "beta": 90.56}, "sites": [["Mn", "2a", 0.1371, 0, 0.1098], ["Fe", "2a", 0.3591, 0.7223, 0.6131], ["Si", "2a", 0.1586, 0.2074, 0.5942], ["Si", "2a", 0.3466, 0.5142, 0.1008]], "relaxed_in": "r²SCAN", "starting_structure": "a calculated one from the Materials Project"}, "values": {"resistivity_300K_microohm_cm": null}, "ground_state": {"method": "r²SCAN", "program": "dft", "energy_above_hull_meV_per_atom": 37, "magnetic_order": "ferromagnetic"}, "notes_on_the_results": {"notes": ["No value is given. PBEsol loses or turns 73% of its moments, so the response would be of another state than the ground state's. Either state may be the real one.", "The run's numbers follow all the same. They may be far off.", "The DFT code relaxed the crystal again in PBEsol, starting from the ground state's magnetic order, where its volume is 4.0% smaller. The moments within its atoms' spheres are 75% below the ground state's, and its net moment is 0.89 μB per formula unit, against the ground state's 3.14. Linear response gave its harmonic phonons and their coupling to each spin's electrons, on a mesh that stands for a supercell 13 Å wide.", "With the spins held as they came out, the Boltzmann equation gives a perfect crystal 141 μΩ cm from phonons at 300 K, as the inverse of its mean conductivity. Its principal values are 132, 138 and 154. The mean free path, weighted by the current, is 2.17 nm. That is so short that a real crystal's resistivity would begin to saturate.", "Carriers, in PBEsol: those of the majority spin have a plasma energy of 0.76 eV and 0.44 states per eV per atom, with λ = 0.23 and λ_tr = 0.25. Those of the minority have a plasma energy of 1.65 eV and 0.52 states per eV per atom, with λ = 0.63 and λ_tr = 0.66. λ_tr counts each collision by how much it turns the current.", "By Ziman's formula, each spin's conductivity goes as its plasma energy squared over λ_tr. If only phonons scatter, and no collision flips a spin, the current's spin polarisation is then −27% in the mean over directions, and runs from −42% to −14% with the direction.", "By Drude's formula, the resistivity is scaled from the plasma energies on the Fermi surface's mesh to the converged ones. On half as many points along each axis of that mesh, it differs by up to 3%. For a spin that carries much of the current, the density of states on the mesh for the Fermi surface is 14% above the converged one, so λ is probably about as much too high. The phonons' own mesh wasn't refined. The phonons were calculated directly at none of the wavevectors that would double the primitive cell, so an instability there could be missed."], "on_the_method": {"known_error": "It leaves out magnons and disorder of the spins, and in our tests it gave 0.24 to 0.79 times the measured resistivities of seven magnets that are ordered at 300 K, and Fe's current a polarisation of 21%, against 77% measured in a film (arXiv:2412.20531). Those runs had passed the checks that this one failed."}}, "run_times": {"this_property": ["PBEsol single point (8 atoms, 96 k-points, spin-polarised): 17 s on 4 vCPUs (Intel Xeon).", "PBEsol single point (8 atoms, 1,008 k-points, spin-polarised): 10 s on 16 vCPUs (AMD EPYC).", "PBEsol relaxation (8 atoms, 392 k-points, spin-polarised, 6 steps): 24 s on 16 vCPUs (Intel Xeon).", "PBEsol DFPT electron–phonon coupling with its ground state and Boltzmann resistivity (8 atoms, 9×9×9 k-mesh, 3×3×3 q-mesh, 18×18×18 fine k- and q-mesh, spin-polarised): 2.4 h on 60 vCPUs (Intel Xeon).", "Together these used 142 vCPU-hours."]}}